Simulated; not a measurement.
{"formula": "InGa7N8", "space_group": "Cm", "property": "pair of antisites", "of": {"defect": "Ga and In on each other's sites", "charge": 0}, "method": {"name": "r²SCAN supercell, relaxed in a fixed cell", "program": "dft", "known_error": "It wasn't checked against measurement; in seven tests a larger cell changed it by up to 0.34 eV, and may change it by more where the two atoms aren't neighbours or leave their sites."}, "notes": ["Two nearby atoms of unlike elements, from among Ga and In, were exchanged in a supercell of 64 atoms that repeats every 10.0 Å, and all atoms were relaxed in the fixed cell.", "Only the neutral defect was calculated, though in a crystal with a gap a charged one may cost less.", "An element's sites are numbered in the order in which the structure lists them.", "The remaining notes are on the crystal's structure and ground state.", "The gap in r²SCAN is typically 20 to 30% too narrow, by our tests."], "values": {"energy_to_exchange_two_nearby_atoms_eV": -0.4}, "structure": {"cell": {"a": 10.509, "b": 6.455, "c": 7.669, "beta": 133.15}, "sites": [["In", "2a", 0, 0, 0], ["Ga", "2a", 0.0865, 0, 0.6668], ["Ga", "2a", 0.501, 0, 0.0054], ["Ga", "2a", 0.578, 0, 0.6665], ["Ga", "4b", 0.2498, 0.2524, 0.5026], ["Ga", "4b", 0.3363, 0.2496, 0.1729], ["N", "2a", 0.2018, 0, 0.0009], ["N", "2a", 0.2747, 0, 0.6686], ["N", "2a", 0.69, 0, 0.0039], ["N", "2a", 0.7544, 0, 0.6489], ["N", "4b", 0.0246, 0.2636, 0.1807], ["N", "4b", 0.4376, 0.2522, 0.5038]], "relaxed_in": "r²SCAN", "starting_structure": "an ordered model of a disordered alloy, made by putting other elements into a structure from the Materials Project or the Crystallography Open Database and relaxing it with the learned potential PET-OMat"}, "ground_state": {"method": "r²SCAN", "program": "dft", "energy_above_hull_meV_per_atom": 30, "magnetic_order": "none"}, "notes_on_the_results": {"notes": ["The cheapest pair is Ga3–In (3.27 Å), whose exchange takes −0.40 eV. Since that is below zero, the crystal is lower with some atoms exchanged than in this order.", "The mean distance to the atoms that were nearest to each site goes from 1.96 to 2.13 Å with In on Ga3's site (4 N) and from 2.10 to 1.94 Å with Ga on In's site (4 N).", "The crystal's gap in r²SCAN is 1.87 eV, and the swap leaves no level deep in it, and no free electrons or holes.", "A learned potential (PET-OMat) gave DFT its first guesses, and found no other low minimum by pushing the atoms around this pair, leaving aside any in which it goes back. Also relaxed: Ga1–In (3.25 Å), at the same energy; Ga2–In (3.23 Å), 0.02 eV higher; Ga5–In (3.23 Å), 0.07 eV higher; Ga4–In (3.25 Å), 0.19 eV higher; Ga4–In (3.21 Å), 0.20 eV higher."]}, "run_times": {"this_property": ["The learned potential PET-OMat, relaxations of a supercell with an antisite pair (64 atoms, 6 defect positions): 34 s on 16 vCPUs (AMD EPYC).", "r²SCAN relaxation in a fixed cell, 7 runs (64 atoms, 2×2×2 k-mesh): from 14 s to 23 s (both of those: 4 steps) on 16 vCPUs (AMD EPYC), summing to 2.2 min.", "r²SCAN single point, 16 runs (64 atoms): from 22 s (2×2×2 k-mesh, spin-polarised) to 46 s (3×3×3 k-mesh) on 16 vCPUs (AMD EPYC), summing to 8.1 min.", "r²SCAN single point, 2 runs (16 atoms): 9 s (32 k-points) and 24 s (108 k-points) on 4 vCPUs (AMD EPYC).", "Together these used 2.9 vCPU-hours.", "Its runs, timed or not, include those on the perfect crystal."]}}